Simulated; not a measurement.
{"formula": "V2WRu", "space_group": "P4/mmm", "property": "optical response and colour of a metal", "method": {"name": "r²SCAN", "program": "dft", "known_error": "In our tests on 21 metals, its reflectance near 633 nm missed the measured one by 4 percentage points in the median, but by 19 to 28 in copper, TiN and AuAl₂, and in an earlier test by 38 in VN."}, "notes": ["The spectrum is that of independent particles, without local fields or spin–orbit coupling. The free electrons' damping isn't calculated, but taken as 0.1 eV. The transitions between bands are smeared by 0.1 eV, and their lifetimes, which would smooth peaks and dips, are left out.", "A reflectance is a flat surface's at normal incidence, and the colour is that of its mirror reflection in daylight. They and ε are means over polarisations. The film is free-standing and has that mean ε, and the sunlight is AM1.5G. The sphere is far smaller than the wavelength, and a value for a range is a mean over photon energy. The dip is the lowest clear local minimum from 390 to 750 nm, and its place is only rough.", "The lowest plasmon is taken as the first energy at which ε₁ rises through zero with an ε₂ under 2, or under 5 if that zero is sharp. The strongest peak of energy loss can lie far higher. Over 8 eV ε₁ often grazes zero, so the plasmon can be many eV wide, and another zero could have counted. Its energy hasn't been tested against measurement."], "values": {"unscreened_plasma_energy_of_free_electrons_eV": 4.73, "least_unscreened_plasma_energy_over_polarisations_eV": 4.66, "polarisation_of_plasmon_and_onset": "none, as they are those of the mean ε", "lowest_plasmon_eV": 11.9, "interband_onset_eV": null, "reflectance_percent": {"450 nm": 60, "550 nm": 62, "633 nm": 65, "650 nm": 65}, "permittivity_at_633_nm": {"ε1": -1.7, "ε2": 39}, "dip_in_reflectance": {"wavelength_nm": 400, "reflectance_percent": 57}, "interband_ε2": {"0.5 eV": 62, "0.75 eV": 126, "1 eV": 60, "1.25 eV": 45, "1.5 eV": 37, "2 eV": 38, "3 eV": 24, "5 eV": 14}, "plasmonic_quality_−ε1/ε2_at_633_nm": 0.04, "colour_CIELAB": {"L*": 83, "a*": 0, "b*": 2, "C*": 2}, "sunlight_absorbed_by_an_opaque_piece_percent": 34, "daylight_through_a_10_nm_film_percent": 12, "width_of_hyperbolic_range_eV": 0.0, "absorption_of_a_small_sphere_in_water_um2_per_um3": {"400 to 700 nm": 8.8, "700 to 1350 nm": 3.2}, "mean_interband_ε2_from_800_to_2500_nm": 68}, "structure": {"cell": {"a": 4.287, "c": 3.015}, "sites": [["V", "2e", 0, 0.5, 0.5], ["W", "1a", 0, 0, 0], ["Ru", "1c", 0.5, 0.5, 0]], "relaxed_in": "r²SCAN", "starting_structure": "a calculated one from the Alexandria database"}, "ground_state": {"method": "r²SCAN", "program": "dft", "energy_above_hull_meV_per_atom": 19, "magnetic_order": "none"}, "notes_on_the_results": {"notes": ["The free electrons' plasma energy is 4.73 eV (4.7 across c and 4.9 along c). The mean ε₁ first rises through zero at 0.50 eV, but with an ε₂ of 79 that is too damped to count as a plasmon. The lowest zero that is sharp, or has little loss, is the plasmon at 11.90 eV.", "Up to 8 eV, the mean ε₂ of the transitions between bands has a local peak of 126 at 0.8 eV. It is already over 1 at 0.3 eV, the lowest energy that is looked at, so no onset is given. A clear window, in which it stays under 1 just above the plasmon, is looked for only where the plasmon lies under 5 eV.", "The absorption of a small sphere of it in water has no strong, clear peak between 0.5 and 5 eV, but rises to 32 μm² per μm³ by 5 eV. The sphere's plasmon needs ε₁ near −3.5 and a small ε₂.", "From 2.92 eV to 3.42 eV, ε₁ is negative for one polarisation and positive for another, and that is the widest of several such stretches. But to count as hyperbolic it has to be larger in size than ε₂ in both, and no such range is 0.05 eV wide. Within that stretch it comes nearest at 3.20 eV, where ε is 3.0 + 24i across c and −6.2 + 27i along c."]}, "run_times": {"this_property": ["r²SCAN single point with independent-particle optics (4 atoms, 980 k-points, 490-point k-mesh for the optics, 68 bands, k·p interpolation between the k-points): 30 s on 4 vCPUs (AMD EPYC)."]}}